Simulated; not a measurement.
{"formula": "Hf6NiGa2", "space_group": "P-62m", "property": "vacancy", "of": {"defect": "Hf vacancy", "site": ["Hf", "3g", 0.7475, 0, 0.5], "ends_as": "Ni on Hf's site beside a vacancy of Ni", "charge": 0}, "method": {"name": "r²SCAN supercell, relaxed in a fixed cell", "program": "dft", "known_error": "In 25 pure metals the vacancy's energy was 0.3 eV from the measured one on average and up to 1.1 eV off; no alloy or metallic compound was checked, and of magnetic compounds only two oxides, whose O vacancies were 0.3 and 0.9 eV too high."}, "notes": ["It is in a supercell of 54 atoms that repeats every 10.2 Å.", "In the compound the chemical potential of Hf is at most its element's, and wherever it is lower, the vacancy costs less by as much.", "An element's sites are numbered in the order in which the structure lists them.", "The values leave out spin–orbit coupling."], "structure": {"cell": {"a": 7.72, "c": 3.343}, "sites": [["Hf", "3f", 0.4018, 0, 0], ["Hf", "3g", 0.7475, 0, 0.5], ["Ni", "1a", 0, 0, 0], ["Ga", "2d", "1/3", "2/3", 0.5]], "relaxed_in": "r²SCAN", "starting_structure": "a calculated one from the Open Quantum Materials Database"}, "values": {"formation_energy_with_its_atom_put_in_its_element_eV": 2.86, "the_same_with_no_atom_moved_eV": 3.38, "element_as": "hcp Hf (space group P6_3/mmc)", "change_of_net_moment_muB": 0.0}, "ground_state": {"method": "r²SCAN", "program": "dft", "energy_above_hull_meV_per_atom": 0, "magnetic_order": "none"}, "notes_on_the_results": {"notes": ["Of the sites that DFT relaxed, the cheapest is Hf2.", "Relaxing moves the nearest atoms: 2 Ni by 0.15 to 2.42 Å inwards; 2 Ga by 0.05 Å outwards. One Ni atom moves into the empty site and leaves its own, so the defect is an antisite beside a vacancy of Ni. The distances that shorten by 0.4 Å or more, to under 3.6 Å, are 1 Hf–Ni from 5.70 to 2.77 Å, 3 Hf–Ni from 4.58 to 2.98 Å, 1 Ni–Ni from 3.34 to 2.52 Å, 1 Hf–Ni from 5.38 to 3.51 Å and 2 Ga–Ni from 4.76 to 2.89 Å.", "The vacancy is set against the supercell relaxed without it, which lies 0.02 eV under the undistorted crystal. A learned potential (PET-OMat) gave DFT its first guesses. It also pushed the atoms around this vacancy to look for other minima, and the lowest that it reached in that way led DFT to the form that counts. Such a search can miss a still lower one. Also relaxed: Hf2 from its first guess, 0.18 eV higher (its largest move is Ni's 0.33 Å); Hf1, 0.39 eV higher (its largest move is Ga's 0.14 Å). That comparison is only on the relaxation's coarser k-points."]}, "run_times": {"this_property": ["The learned potential PET-OMat, relaxations of a supercell with a vacancy (53 atoms, 2 defect positions): 30 s on 16 vCPUs (Intel Xeon).", "r²SCAN relaxation in a fixed cell, 6 runs (3×3×3 k-mesh): from 2.0 min (53 atoms, 8 steps) to 6.7 min (53 atoms, spin-polarised, 5 steps) on 16 vCPUs (AMD EPYC), summing to 27 min.", "r²SCAN single point, 15 runs: from 86 s (53 atoms, 3×3×3 k-mesh) to 14 min (54 atoms, 175 k-points) on 16 vCPUs (AMD EPYC), summing to 1.7 h.", "r²SCAN single point (9 atoms, 162 k-points): 21 s on 4 vCPUs (AMD EPYC).", "Together these used 34 vCPU-hours.", "Its runs, timed or not, include those on the perfect crystal, but not any shared ones behind its element's energy."]}}